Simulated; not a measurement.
{"formula": "TiO2", "space_group": "P4_2/mnm", "property": "a first look at the mean thermal expansion and, from orthorhombic up, each axis's", "method": {"name": "quasi-harmonic phonons in a learned potential, starting from the crystal as relaxed in r²SCAN", "program": "the learned potential PET-OMAD", "settings": {"potential": "PET-OMAD"}, "in_general": "The potential, not DFT, relaxes the crystal, whose phonons are calculated with it pulled and pushed. Grüneisen's relation gives the expansion, at the volume of 0 K. A potential's phonons can change erratically with strain. Which axis expands most is often wrong. The potential gives the forces and stresses. Our own scripts relax the crystal and take its compliance and force constants by finite differences, phonopy interpolates those, and the scripts sum over the modes."}, "caution": "Some of these results are doubtful; see the notes after them.", "structure": {"cell": {"a": 4.597, "c": 2.953}, "sites": [["Ti", "2a", 0, 0, 0], ["O", "4f", 0.3046, 0.3046, 0]], "relaxed_in": "r²SCAN", "starting_structure": "a measured one from the Crystallography Open Database"}, "values": {"mean_linear_thermal_expansion_at_300_K_by_a_learned_potential_in_10⁻⁶/K": null, "mean_linear_thermal_expansion_from_300_to_1000_K_by_a_learned_potential_in_10⁻⁶/K": null, "mean_Grüneisen_parameter_at_300_K_by_a_learned_potential": null, "thermal_pressure_coefficient_at_300_K_by_a_learned_potential_in_MPa/K": null, "Reuss_bulk_modulus_at_300_K_by_a_learned_potential_in_GPa": null, "heat_capacity_at_constant_pressure_at_300_K_by_a_learned_potential_in_J/(K·mol_of_atoms)": null, "thermal_expansion_along_a_at_300_K_by_a_learned_potential_in_10⁻⁶/K": null, "thermal_expansion_along_b_at_300_K_by_a_learned_potential_in_10⁻⁶/K": null, "thermal_expansion_along_c_at_300_K_by_a_learned_potential_in_10⁻⁶/K": null}, "notes_on_the_results": {"notes": ["Thermal expansion, quasi-harmonic to first order, in the learned potential PET-OMAD, which learned PBEsol: not settled, since on a structure that the potential relaxed and DFT didn't, the crystal's phonons, averaged over its pulls and pushes, have an imaginary mode of 93i cm⁻¹ at q = (0.46, 0.46, 0.28), which has 99% of its kinetic energy on Ti. It may be unstable, or turn so under a slight strain, but a potential can also invent such a mode. Here q is in the reciprocal axes of the conventional cell."]}, "run_times": {"this_calculation": ["The learned potential PET-OMAD, relaxation (6 atoms): 9 s on 4 vCPUs (AMD EPYC).", "The learned potential PET-OMAD, relaxation, and quasi-harmonic phonons in supercells (6-atom unit cell): 42 s on 4 vCPUs (AMD EPYC).", "Together these used 3.4 vCPU-minutes."]}}